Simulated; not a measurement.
{"formula": "Y2TiPt2In3", "space_group": "Amm2", "property": "optical response and colour of a metal", "method": {"name": "r²SCAN", "program": "dft", "known_error": "In our tests on 21 metals, its reflectance near 633 nm missed the measured one by 4 percentage points in the median, but by 19 to 28 in copper, TiN and AuAl₂, and in an earlier test by 38 in VN."}, "notes": ["The spectrum is that of independent particles, without local fields or spin–orbit coupling. The free electrons' damping isn't calculated, but taken as 0.1 eV. The transitions between bands are smeared by 0.1 eV, and their lifetimes, which would smooth peaks and dips, are left out.", "A reflectance is a flat surface's at normal incidence, and the colour is that of its mirror reflection in daylight. They and ε are means over polarisations. The film is free-standing and has that mean ε, and the sunlight is AM1.5G. The sphere is far smaller than the wavelength, and a value for a range is a mean over photon energy.", "The lowest plasmon is taken as the first energy at which ε₁ rises through zero with an ε₂ under 2, or under 5 if that zero is sharp. The strongest peak of energy loss can lie far higher. Over 8 eV ε₁ often grazes zero, so the plasmon can be many eV wide, and another zero could have counted. Its energy hasn't been tested against measurement."], "values": {"unscreened_plasma_energy_of_free_electrons_eV": 3.61, "least_unscreened_plasma_energy_over_polarisations_eV": 2.55, "polarisation_of_plasmon_and_onset": "along a", "lowest_plasmon_eV": 12.83, "interband_onset_eV": null, "reflectance_percent": {"450 nm": 57, "550 nm": 62, "633 nm": 61, "650 nm": 61}, "permittivity_at_633_nm": {"ε1": -4.1, "ε2": 28}, "interband_ε2": {"0.5 eV": 38, "0.75 eV": 40, "1 eV": 45, "1.25 eV": 37, "1.5 eV": 32, "2 eV": 27, "3 eV": 13, "5 eV": 7.7}, "plasmonic_quality_−ε1/ε2_at_633_nm": 0.15, "colour_CIELAB": {"L*": 82, "a*": -1, "b*": 4, "C*": 4}, "sunlight_absorbed_by_an_opaque_piece_percent": 39, "daylight_through_a_10_nm_film_percent": 19, "width_of_hyperbolic_range_eV": 0.0, "absorption_of_a_small_sphere_in_water_um2_per_um3": {"400 to 700 nm": 15, "700 to 1350 nm": 3.9}, "mean_interband_ε2_from_800_to_2500_nm": 39}, "structure": {"cell": {"a": 3.444, "b": 13.293, "c": 7.536}, "sites": [["Y", "4d", 0, 0.2111, 0], ["Ti", "2a", 0, 0, 0.3616], ["Pt", "4e", 0.5, 0.1514, 0.2975], ["In", "2b", 0.5, 0, 0.0263], ["In", "4e", 0.5, 0.1112, 0.6702]], "relaxed_in": "r²SCAN", "starting_structure": "a calculated one from the Open Quantum Materials Database"}, "ground_state": {"method": "r²SCAN", "program": "dft", "energy_above_hull_meV_per_atom": 92, "magnetic_order": "none"}, "notes_on_the_results": {"notes": ["The free electrons' plasma energy is 3.61 eV (4.9 along a, 2.9 along b and 2.6 along c). The plasmon is given for light polarised along a, where the crystal conducts best. With the transitions between bands, the lowest plasmon lies at 12.83 eV, where that polarisation's ε₁ rises through zero and ε₂, with the free electrons' part, is 0.79.", "Up to 8 eV, the mean ε₂ of the transitions between bands has a local peak of 47 at 0.9 eV. For light polarised along a, the ε₂ of the transitions between bands is already over 1 at 0.3 eV, the lowest energy that is looked at, so no onset is given. A clear window, in which it stays under 1 just above the plasmon, is looked for only where the plasmon lies under 5 eV.", "At 633 nm, depending on the polarisation, it reflects 58% along a, 64% along b and 62% along c, a contrast of 6 points.", "The absorption of a small sphere of it in water has no strong, clear peak between 0.5 and 5 eV, but rises to 70 μm² per μm³ by 5 eV. The sphere's plasmon needs ε₁ near −3.5 and a small ε₂.", "From 0.38 eV to 1.77 eV, ε₁ is negative for one polarisation and positive for another. But to count as hyperbolic it has to be larger in size than ε₂ in both, and no such range is 0.05 eV wide. Within that stretch it comes nearest at 0.64 eV, where ε is −29 + 38i along a, 20 + 42i along b and 27 + 37i along c."]}, "run_times": {"this_property": ["r²SCAN single point with independent-particle optics (8 atoms, 336 k-points, 84-point k-mesh for the optics, 132 bands, k·p interpolation between the k-points): 92 s on 4 vCPUs (AMD EPYC)."]}}